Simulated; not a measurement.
{"formula": "RbH2PO4·H2O", "space_group": "P2_1/c", "property": "band gap under pressure", "method": {"name": "r²SCAN, from cells of slightly less and more volume with the shape and atoms relaxed, at 0 K", "program": "dft", "known_error": "In our tests of r²SCAN on nine mostly stiff crystals without moments, the gap's dE/d ln V was on average 1.0 eV from the measured one and its dE/dP 7 meV per GPa, though a soft crystal's error per GPa can be many times that."}, "notes": ["The remaining notes are on the crystal's structure and ground state.", "The gap in r²SCAN is typically 20 to 30% too narrow, by our tests."], "structure": {"cell": {"a": 7.151, "b": 7.762, "c": 9.453, "beta": 104.15}, "sites": [["Rb", "4e", 0.1779, 0.2232, 0.0396], ["H", "4e", 0.0642, 0.5162, 0.2148], ["H", "4e", 0.1214, 0.5862, 0.7765], ["H", "4e", 0.3606, 0.6798, 0.4452], ["H", "4e", 0.4261, 0.5061, 0.8305], ["P", "4e", 0.3667, 0.7091, 0.1536], ["O", "4e", 0.0062, 0.5329, 0.7175], ["O", "4e", 0.2035, 0.5855, 0.1018], ["O", "4e", 0.3585, 0.6352, 0.5441], ["O", "4e", 0.3786, 0.7083, 0.8018], ["O", "4e", 0.432, 0.1219, 0.3449]], "relaxed_in": "r²SCAN", "starting_structure": "a calculated one from the Materials Project"}, "values": {"gap_slope_with_pressure_meV_per_GPa": 154, "gap_slope_with_log_volume_eV": -3.15, "least_direct_gap_slope_with_log_volume_eV": -3.53, "hydrostatic_bulk_modulus_GPa": 20.4}, "ground_state": {"method": "r²SCAN", "program": "dft", "energy_above_hull_meV_per_atom": 5, "band_gap_eV": 6.03, "magnetic_order": "none"}, "notes_on_the_results": {"notes": ["With 2% less and more volume (steps of 0.02 in ln V), and the shape and atoms relaxed, the pressure changes by +0.44 and −0.37 GPa, which is a bulk modulus of 20.4 GPa. Each 1% of volume changes a by 0.42%, b by 0.26% and c by 0.30%, and the angles too.", "The r²SCAN gap changes by +65 meV when squeezed and by −61 meV when stretched, so dE/d ln V is −3.15 eV and dE/dP is 154.4 meV per GPa.", "The least direct gap changes by +71 meV when squeezed and by −70 meV when stretched, so its dE/d ln V is −3.53 eV and its dE/dP is 173.1 meV per GPa."]}, "run_times": {"this_property": ["r²SCAN relaxation in a fixed cell, 7 runs (44 atoms, 72 k-points): from 19 s (2 steps) to 40 s (7 steps) on 16 vCPUs (AMD EPYC), summing to 3.8 min.", "r²SCAN single point with band energies, 3 runs (44 atoms, 24 k-points): from 10 s (bands at 42 k-points) to 13 s (bands at 29 k-points) on 16 vCPUs (AMD EPYC), summing to 34 s.", "Together these used 70 vCPU-minutes."]}}